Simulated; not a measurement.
{"formula": "CuNi(SO4)2", "space_group": "P2_1/c", "property": "Bader charges", "method": {"name": "r²SCAN+U (U = 3 eV on Cu and 2.4 eV on Ni), with Bader's analysis of the density", "program": "our DFT code", "known_error": "In our tests on over 100 crystals, our DFT code's and VASP's mean charges of an element differed by 0.01 e in the median, and by about 0.3 e at most, in perchlorates, where our DFT code's match a calculation with all the electrons."}, "notes": ["A Bader charge is not an oxidation state: in a salt it's usually smaller, and in an alloy it also counts how the atoms share the space.", "Our own script averages the atoms' charges, and gives any maximum of the density on a bond between two like atoms of a non-metal or metalloid to those atoms.", "The remaining notes are on the crystal's structure and ground state.", "In our tests on ten oxides and oxychlorides of divalent Cu, the gap in r²SCAN with a U missed measured ones by 0.4 eV on average, and was from 1.0 too narrow to 0.4 too wide.", "r²SCAN+U can choose the wrong magnetic order, or give one to a crystal that really has none.", "Where Cu is beyond divalent, the gap and the moments can be false: r²SCAN with a U gave both to LaCuO₃, whose films are paramagnetic metals (Wang et al., arXiv:2504.07369, 2025)."], "values": {"mean_charges_e": {"Cu": 1.36, "Ni": 1.47, "S": 4.1, "O": -1.38}, "mean_basin_volumes_Å3": {"Cu": 9.9, "Ni": 8.8, "S": 3.4, "O": 13.6}}, "structure": {"cell": {"a": 4.821, "b": 8.432, "c": 7.878, "beta": 122.42}, "sites": [["Cu", "2a", 0, 0, 0], ["Ni", "2d", 0.5, 0, 0.5], ["S", "4e", 0.1924, 0.1819, 0.7276], ["O", "4e", 0.1218, 0.6371, 0.951], ["O", "4e", 0.1906, 0.1385, 0.2446], ["O", "4e", 0.244, 0.1194, 0.9167], ["O", "4e", 0.4705, 0.1328, 0.7118]], "relaxed_in": "r²SCAN+U (U = 3 eV on Cu and 2.4 eV on Ni)", "starting_structure": "a guess, made by putting other elements into another crystal's structure, and relaxing or resizing it with learned potentials"}, "ground_state": {"method": "r²SCAN+U", "program": "our DFT code", "energy_above_hull_meV_per_atom": 0, "magnetic_order": "antiferromagnetic"}, "run_times": {"this_property": ["Our DFT code, r²SCAN+U single point with Bader charges (24 atoms, 144 k-points, spin-polarised): 67 s on 16 vCPUs (AMD EPYC)."]}}